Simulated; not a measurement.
{"formula": "CeU2O6", "space_group": "P-3m1", "property": "band gap", "method": {"name": "HSE06, without phonons or spin–orbit coupling", "program": "dft"}, "notes": ["HSE06 exaggerates a metal's splitting of the spins, and can make a half-metal of one that really has no such gap, or no moments.", "The calculation keeps the crystal's symmetry, so it could miss a gap that needs orbitals or charges to order, or atoms to pair.", "The remaining notes are on the crystal's structure and ground state.", "The ground state's moments on uranium are the spins alone, without the orbital moments that spin–orbit coupling brings. The real moments on uranium, and their order, may be quite different, or they may vanish.", "r²SCAN+U can choose the wrong magnetic order, or give one to a crystal that really has none."], "caution": "Some of these results are doubtful; see the notes after them.", "values": {"band_gap_eV": 0.0, "gap_of_one_spin_eV": 5.34, "sizes_of_the_largest_moments_within_atomic_spheres_μB": {"U": 1.44, "Ce": 0.66}}, "structure": {"cell": {"a": 3.887, "c": 9.373}, "sites": [["Ce", "1a", 0, 0, 0], ["U", "2d", "1/3", "2/3", 0.3336], ["O", "2c", 0, 0, 0.2623], ["O", "2d", "1/3", "2/3", 0.0951], ["O", "2d", "1/3", "2/3", 0.5803]], "relaxed_in": "r²SCAN+U (U = 1 eV on Ce and 1 eV on uranium)", "starting_structure": "a calculated one from the Alexandria database"}, "ground_state": {"method": "r²SCAN+U", "program": "dft", "energy_above_hull_meV_per_atom": 11, "band_gap_eV": 0.0, "band_gap_with_spin_orbit_eV": 0.0, "magnetic_order": "ferromagnetic"}, "notes_on_the_results": {"notes": ["It is a half-metal in HSE06: the minority spin has a gap of 5.34 eV, with the Fermi level about 3.0 eV above the gap's lower edge.", "In r²SCAN+U it is a half-metal too.", "The remaining notes are on the crystal's structure and ground state.", "An order of the f orbitals strains the crystal by up to 0.4% and shifts atoms by up to 0.02 Å, which is averaged out in the structure that is given.", "The crystal comes out as a metal with its U, which suits insulators: a U favours moments, and an order of charges or orbitals that would open a gap can be missed."], "on_the_method": {"known_error": "In our tests HSE06 and r²SCAN disagreed on which magnets are half-metals, as on Co₂MnSi and Co₂FeSi, and we have no test of one spin's gap against measurement."}}, "run_times": {"this_property": ["HSE06 single point with band energies, 2 runs (9 atoms, 144 k-points, bands at 11 k-points, spin-polarised): 15 to 28 min each on 16 vCPUs (Intel Xeon).", "PBEsol+U single point, 3 runs (9 atoms, 30 k-points, spin-polarised): 15 s to 2.8 min each on 4 vCPUs (Intel Xeon), summing to 4.9 min.", "PBEsol+U search for the lowest filling of the orbitals (9 atoms, 30 k-points, spin-polarised, light settings): 89 s on 4 vCPUs (Intel Xeon).", "Together these used 12 vCPU-hours."]}}